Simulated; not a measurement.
{"formula": "Tb5O4(SeO3)2Cl3", "space_group": "C2/m", "property": "lattice thermal conductivity", "of": {"temperature_K": 300}, "method": {"name": "the phonons' Boltzmann equation with three-phonon, four-phonon and isotope scattering, and wave-like tunnelling between branches, on forces from r²SCAN", "program": "Our DFT code, phono3py 4.13 and FourPhonon 1.3, with our own scripts for the force constants", "known_error": "In our tests near 300 K, some in PBEsol, crystals that were too anharmonic for this method or had imaginary modes came out at 0.3 to 4 times the measured value."}, "notes": ["The crystal is taken as perfectly ordered, and any mixing of its elements on one kind of site, as in a solid solution, would usually lower the conductivity, and greatly if their masses differ widely.", "An element's sites are numbered in the order in which the structure lists them.", "Wavevectors q are in the reciprocal axes of the conventional cell.", "Our tests of these vibrations against measurement had no crystal with a partly filled 4f shell in the core.", "The remaining notes are on the crystal's structure and ground state.", "Tb is calculated as trivalent, with its 4f electrons held in the core, so their moment and levels are left out. Its PAW file is pslibrary's, regenerated with an added f projector that was set by agreement with VASP.", "Tb's filled 4f level can really lie above the anions' bands, and narrow the gap greatly.", "The gap in r²SCAN is usually too narrow, unless a real 4f level lies inside it."], "caution": "Some of these results are doubtful; see the notes after them.", "structure": {"cell": {"a": 12.186, "b": 5.455, "c": 9.811, "beta": 90.62}, "sites": [["Tb", "2a", 0, 0, 0], ["Tb", "4i", 0.2876, 0, 0.8961], ["Tb", "4i", 0.4012, 0, 0.235], ["Se", "4i", 0.0923, 0, 0.3159], ["Cl", "2d", 0, 0.5, 0.5], ["Cl", "4i", 0.1641, 0, 0.6497], ["O", "4i", 0.2257, 0, 0.2843], ["O", "8j", 0.0563, 0.2375, 0.2048], ["O", "8j", 0.1441, 0.2543, 0.9408]], "relaxed_in": "r²SCAN", "starting_structure": "a calculated one from the Materials Project"}, "values": {"conductivity_W_per_m_K": null}, "ground_state": {"method": "r²SCAN", "program": "our DFT code", "energy_above_hull_meV_per_atom": 1, "magnetic_order_without_4f_moments": "none"}, "notes_on_the_results": {"notes": ["The conductivity isn't settled, since at 300 K the calculated widths of its phonons are on average 8.1% of their frequencies, and we trust this perturbation theory only up to 8%. The fitted force constants give no imaginary phonon.", "The solution itself came to 1.05 W/(m K), as a mean over directions. That and the figures below may be far off, and count as no values. In our tests, crystals that were too anharmonic mostly came out at 0.4 to 0.9 times their measured conductivities, but CuI at 4 times. The force constants were fitted to the forces in 70 randomly displaced supercells, with Born charges found by perturbation theory in our DFT code with r²SCAN.", "By direction, the solution came to 1.02 W/(m K) along a, 1.56 along b and 0.59 along c, and its principal values are 0.55, 1.06 and 1.56. The lowest lies 16° from c.", "The heat capacity is 2.08 MJ/(m³ K). In displacements as large as classical thermal motion's, the cubic forces are 15% of the harmonic ones. The strongest bonds set that figure, which says little of a loosely held atom. Over all the modes, most of which carry little heat, the phonons' widths are on average 8.1% of their frequencies. Four-phonon collisions make 20% of the scattering of those that carry the heat.", "Half of the heat is carried by phonons below 47 cm⁻¹, and nine tenths below 487, in a spectrum that reaches 943 and whose widest gap runs from 744 to 905. Half is carried by free paths of over 3.0 nm, in modes that hold 1.2% of the heat capacity. Half is carried by phonons that are faster than 2.2 km/s, and half by those that live longer than 1.6 ps. These medians follow whichever modes still carry the heat, so more scattering can raise them. Those figures are of the mean over directions. In the worst one, half of the heat is carried by modes that hold 0.09% of the heat capacity, and the carriers' velocities have a median component that way of 1.2 km/s, and their lifetimes a median of 6.4 ps. In the best, those are 1.6%, 2.1 km/s and 0.85 ps.", "By frequency, in steps of 100 cm⁻¹ from zero, the shares of the heat are 65, 11, 4, 6, 5 and 5%, with 5% above 600. By branch, counted from the lowest at each wavevector, the first 6 carry 20, 20, 15, 4, 3 and 1%, and the other 54 together 37%.", "These are the 8 modes with the largest shares of the heat on this mesh of 270 wavevectors, each with its number of equivalent wavevectors, its frequency, speed and lifetime, and their joint share: branch 3 at q = (0, 1/9, 1/5), ×4, 37 cm⁻¹, 4.2 km/s, 6.4 ps, 4.8%; branch 1 at q = (1/3, 0, 0), ×2, 18 cm⁻¹, 2.7 km/s, 18 ps, 4.6%; branch 3 at q = (0, 1/9, 0), ×2, 34 cm⁻¹, 4.6 km/s, 7.6 ps, 3.8%; branch 1 at q = (0, 0, 1/5), ×2, 8 cm⁻¹, 1.3 km/s, 79 ps, 3.4%; branch 2 at q = (0, 1/9, 1/5), ×4, 27 cm⁻¹, 2.6 km/s, 11 ps, 3.2%; branch 2 at q = (0, 1/9, 0), ×2, 19 cm⁻¹, 2.8 km/s, 14 ps, 2.5%; branch 2 at q = (0, 1/9, 2/5), ×4, 37 cm⁻¹, 3.5 km/s, 5.3 ps, 2.4%; branch 3 at q = (0, 0, 1/5), ×2, 28 cm⁻¹, 3.9 km/s, 6.4 ps, 2.4%. The modes nearest Γ also stand for the longer waves that the mesh misses, so their shares, and those of the lowest frequencies, depend on the mesh. The four-phonon rates are sampled at random, so the lifetime and share of a mode that is scattered mostly that way can be far off.", "It would be 28% higher without four-phonon scattering, the same with one isotope of each element, and 1% lower by relaxation times, which treat every collision as resisting the flow. Tunnelling between modes gives 40% of it, or 0.42 W/(m K), which is left out of the shares of the heat above. Our own correction for the longest sound waves, which phono3py's mesh samples poorly, gives 8% of the conductivity. In grains of 100 nm, whose walls scatter every phonon, it is 0.98 W/(m K), or 93% as much. That includes 0.42 W/(m K) of tunnelling, which was calculated again with the walls' scattering added to the modes' widths. Of the heat in those grains, tunnelling aside, half is carried below 59 cm⁻¹ and nine tenths below 513, and the lowest three branches carry 49%. With tunnelling, the conductivity within such a grain is 0.95 W/(m K) along a, 1.46 along b and 0.51 along c. Tunnelling isn't calculated again for the mean values without four-phonon scattering and with one isotope of each element, but is held at 0.42 W/(m K).", "By the fitted force constants, the lowest optical mode at Γ is 48 cm⁻¹, moving the atoms mostly along b, with 35% of its kinetic energy on Cl (31% on Cl2), 32% on O (26% on O1) and 25% on Tb (22% on Tb2); and the lowest mode of the waves that double the cell, at q = (0, 0, 1/2), is 14 cm⁻¹, moving the atoms mostly along a, with 69% of its kinetic energy on Tb (29% on Tb2 and 26% on Tb3), 13% on O and 13% on Se. Under 40 cm⁻¹ the fit can be off by tens of cm⁻¹, and can hide a weak instability. A mode can be low because its atoms are heavy, so these shares needn't show which atom is held most loosely.", "At 300 K its phonons are strongly damped. Heat then also shifts their frequencies, which is left out, and can change the value by a third or more. The 4f levels of Tb, which scatter phonons and hold heat in a real crystal, are left out.", "In its harmonic spectrum, by frozen waves, a mode at Γ or on the zone's boundary is too soft, beside the calculation's noise, to be sure of its frequency or that it's real."]}, "run_times": {"this_property": ["Drawing of randomly displaced supercells: 2 s on 4 vCPUs (AMD EPYC).", "Our DFT code, r²SCAN single point, 66 runs: from 9 s (80 atoms, 3 k-points) to 29 s (100 atoms, 6 k-points) on 16 vCPUs (AMD EPYC), summing to 16 min.", "Our DFT code, r²SCAN single point, 8 runs: from 21 s (100 atoms, 1 k-point) to 25 s (80 atoms, 2 k-points) on 4 vCPUs (AMD EPYC), summing to 2.9 min.", "Our DFT code, r²SCAN DFPT permittivity and Born charges with their ground state (20 atoms, 30 k-points): 1.8 min on 16 vCPUs (AMD EPYC).", "phono3py and FourPhonon, phonon Boltzmann transport with three-phonon scattering and randomly sampled four-phonon processes, after a fit of force constants to given forces (20 atoms, 270 three-phonon q-points): 3.8 min on 16 vCPUs (AMD EPYC).", "Together these used 5.9 vCPU-hours."]}}